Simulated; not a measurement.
{"formula": "Sr2Ca(BO3)2", "space_group": "C2/m", "property": "effective masses", "method": {"name": "r²SCAN without spin–orbit coupling or phonons, as the bare bands' conductivity masses, averaged over each edge's carriers at 300 K", "program": "The DFT code and BoltzTraP2 26.3.1", "known_error": "In our tests against HSE06 with spin–orbit coupling, r²SCAN's mean masses were 8% off for the electrons of 12 semiconductors and 13% off for the holes of nine, which were mostly too light."}, "notes": ["A carrier's mass is the harmonic mean over directions.", "The distance to the next band is the least at one k-point, among the states within 0.1 eV of the edge.", "Coordinates of k are in the reciprocal axes of the conventional cell.", "The remaining notes are on the crystal's structure and ground state.", "The gap in r²SCAN is typically 20 to 30% too narrow, by our tests."], "structure": {"cell": {"a": 9.281, "b": 5.287, "c": 6.437, "beta": 119.08}, "sites": [["Sr", "4i", 0.2048, 0, 0.6831], ["Ca", "2a", 0, 0, 0], ["B", "4i", 0.4513, 0, 0.2524], ["O", "4i", 0.2827, 0, 0.1508], ["O", "8j", 0.0387, 0.2752, 0.2984]], "relaxed_in": "r²SCAN", "starting_structure": "a calculated one, made by putting other elements into a structure from the Materials Project or the Crystallography Open Database and relaxing it with the learned potential PET-OMat"}, "values": {"electron_mass_mₑ": 0.62, "electron_masses_by_direction_mₑ": {"at 3° from the normal to the ab plane": 0.45, "at 3° from a": 0.72, "along b": 0.8}, "electron_density_of_states_mass_mₑ": 0.63, "effective_density_of_conduction_states_at_300_K_per_cm3": 1.2e+19, "conduction_bottom_at": "Γ", "distance_to_the_next_conduction_band_eV": 1.19, "hole_mass_mₑ": 1.9, "hole_masses_by_direction_mₑ": {"along b": 1.1, "at 3° from a": 1.6, "at 3° from the normal to the ab plane": 31}, "hole_density_of_states_mass_mₑ": 4.0, "effective_density_of_valence_states_at_300_K_per_cm3": 2e+20, "valence_top_at": "near k = (0.07, 0, −0.22)", "distance_to_the_next_valence_band_eV": 0.07}, "ground_state": {"method": "r²SCAN", "program": "dft", "energy_above_hull_meV_per_atom": 4, "magnetic_order": "none"}, "notes_on_the_results": {"notes": ["The valence band comes within 0.02 eV of its top at Γ too."]}, "run_times": {"this_property": ["r²SCAN single point with band energies, 2 runs (11 atoms, 72 k-points): 7 s (bands at 1 k-point) and 20 s (bands at 116 k-points) on 4 vCPUs (AMD EPYC).", "r²SCAN single point with band energies, 4 runs (11 atoms, 72 k-points): from 7 s (bands at 257 k-points) to 14 s (bands at 320 k-points) on 16 vCPUs (AMD EPYC), summing to 40 s.", "BoltzTraP2, band interpolation and Boltzmann transport (11 atoms, 3 bands, 618 irreducible k-points): 10 s on 4 vCPUs (AMD EPYC).", "Together these used 13 vCPU-minutes."]}}